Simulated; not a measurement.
{"formula": "Mg3O(OH)4", "space_group": "P-3m1", "property": "spin–orbit splittings at the band edges", "method": {"name": "r²SCAN with spin–orbit coupling", "program": "dft", "known_error": "In our tests on 11 semiconductors with no atom heavier than tellurium, r²SCAN's split-off energies were typically 5% under the measured ones (in Carrier and Wei, arXiv:cond-mat/0403409), while its gaps are usually too narrow, and its spin splittings have had only one test against measurement (Sakano et al., arXiv:1205.3005)."}, "notes": ["The bands, and so the gap, were made self-consistent with spin–orbit coupling, with no atom moved.", "The crystal has an inversion, which with time reversal keeps every level twofold, so no band's spins are split.", "The remaining notes are on the crystal's structure and ground state.", "The gap in r²SCAN+rVV10 is typically 20 to 30% too narrow, by our tests."], "values": {"r²SCAN_gap_without_the_coupling_eV": 4.81, "r²SCAN_gap_with_the_coupling_eV": 4.8, "valence_top_at": "Γ", "conduction_bottom_at": "Γ", "valence_spin_splitting_meV": 0, "valence_spin_splitting_coefficient_α_eV_Å": 0, "conduction_spin_splitting_meV": 0, "conduction_spin_splitting_coefficient_α_eV_Å": 0}, "structure": {"cell": {"a": 3.078, "c": 11.932}, "sites": [["Mg", "1a", 0, 0, 0], ["Mg", "2d", "1/3", "2/3", 0.3988], ["O", "1b", 0, 0, 0.5], ["O", "2d", "1/3", "2/3", 0.0878], ["O", "2d", "1/3", "2/3", 0.6889], ["H", "2d", "1/3", "2/3", 0.1681], ["H", "2d", "1/3", "2/3", 0.7693]], "relaxed_in": "r²SCAN+rVV10", "starting_structure": "a calculated one from the Materials Project"}, "ground_state": {"method": "r²SCAN+rVV10", "program": "dft", "energy_above_hull_meV_per_atom": 17, "magnetic_order": "none"}, "notes_on_the_results": {"notes": ["Without the coupling, neither edge is a threefold level that lies clear of the other bands, so no split-off energy is given."]}, "run_times": {"this_property": ["r²SCAN single point, 2 runs (12 atoms): 3 s (144 k-points) and 9 s (576 k-points) on 4 vCPUs.", "r²SCAN single point with band energies, 2 runs (12 atoms, 144 k-points): 4 s (bands at 4 k-points) and 6 s (bands at 95 k-points) on 4 vCPUs (AMD EPYC).", "r²SCAN+SOC single point with band energies (12 atoms, 144 k-points, with a search for the band edges over many further k-points): 12 s on 16 vCPUs (AMD EPYC).", "Together these used 4.7 vCPU-minutes."]}}